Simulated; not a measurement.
{"formula": "LiTl3Ce2Se6", "space_group": "C2/m", "property": "orbital make-up of the electronic states", "method": {"name": "r²SCAN+rVV10, with Löwdin's projections of the states", "program": "our DFT code", "known_error": "In our tests on 61 crystals, our DFT code and VASP agreed within 0.05 eV on a centre and 1 point on a share nine times in ten, but another choice of orbitals often changes a share by 10 to 60% of itself, and typically moves a centre by 0.1 eV, or by 0.3 for an early metal's d and 0.7 for a metal's p."}, "notes": ["Our DFT code projects the states on free atoms' orbitals, made orthogonal by Löwdin's method, and our own script averages over energy, so counts and shares are approximate.", "A shell's centre is the mean energy of the middle 80% of its filled states, over all its element's atoms, and its marks are the means around their 10% and 90% points. Its count includes its share of the bonds, so a formally empty shell has one too.", "Energies are from the valence-band top, and states are counted down to −12 eV, or −17 for Tl 6s, Tl 6p, Ce 5d and Se 4p. A shell may have gaps between its marks, so its centre is a mean and needn't be a level. Weight in a distant band can pull a mark far out, and the centre too.", "The shares of the highest filled and the lowest empty state are means over any states that are degenerate with them. Those within 0.3 eV can differ, since a flatter band nearby can outweigh that state.", "The rest of the states lies in shells that aren't named, such as most elements' outer s, or in no orbital, as between the atoms. Most metals' empty p shells aren't projected on, so their neighbours' counts and shares take in part of that weight.", "The d shell of Ce is wide enough to take in part of the neighbours' states, so its weight in the filled states can be too high.", "These states are calculated without spin–orbit coupling, which would split Ce 4f, Se 4p and Tl 6p.", "The remaining notes are on the crystal's structure and ground state.", "r²SCAN leaves the 4f electron of trivalent Ce at the Fermi level, which can make an insulator a metal. A partly filled 4f shell has several states in r²SCAN, and a calculation can end in one that is up to 0.1 eV per atom above the lowest.", "Without spin–orbit coupling, a narrow gap in r²SCAN+rVV10 of a compound of Sb, Te, Hg or Tl can be too wide as well as too narrow."], "caution": "The crystal's structure or ground state is in some doubt; see the notes after the results.", "structure": {"cell": {"a": 7.212, "b": 12.51, "c": 7.948, "beta": 107.36}, "sites": [["Li", "2a", 0, 0, 0], ["Tl", "2d", 0, 0.5, 0.5], ["Tl", "4h", 0, 0.162, 0.5], ["Ce", "4g", 0, 0.3329, 0], ["Se", "4i", 0.2719, 0, 0.7985], ["Se", "8j", 0.2414, 0.1718, 0.2104]], "relaxed_in": "r²SCAN+rVV10", "starting_structure": "a calculated one from the Alexandria database"}, "values": {"filled_shells": {"Tl 6s": {"electrons_per_atom": 1.9, "centre_eV": -4.24, "lower_mark_eV": -5.6, "upper_mark_eV": -0.7}, "Tl 6p": {"electrons_per_atom": 1.0, "centre_eV": null, "lower_mark_eV": null, "upper_mark_eV": -1.3}, "Ce 5d": {"electrons_per_atom": 2.2, "centre_eV": null, "lower_mark_eV": null, "upper_mark_eV": -1.0}, "Ce 4f": {"electrons_per_atom": 1.0, "centre_eV": -0.96, "lower_mark_eV": -2.0, "upper_mark_eV": -0.4}, "Se 4p": {"electrons_per_atom": 4.5, "centre_eV": -1.82, "lower_mark_eV": -3.5, "upper_mark_eV": -0.8}}, "shares_within_0.3_eV_of_the_valence_band_top_percent": {"Se 4p": 42, "Ce 4f": 36, "Tl 6s": 16, "Ce 5d": 3, "Tl 6p": 1, "the rest": 2}, "shares_within_0.3_eV_of_the_conduction_band_bottom_percent": {"Ce 4f": 96, "Se 4p": 2, "Ce 5d": 1, "Tl 6p": 1}, "shares_of_the_highest_filled_state_percent": {"Ce 4f": 52, "Se 4p": 32, "Tl 6s": 13, "the rest": 2}, "shares_of_the_lowest_empty_state_percent": {"Ce 4f": 100}}, "ground_state": {"method": "r²SCAN+rVV10", "program": "our DFT code", "energy_above_hull_meV_per_atom": 24, "magnetic_order": "none"}, "notes_on_the_results": {"notes": ["Part of Tl 6p lies far down, among the s bands, which pull its lower mark down to −12.0 eV, and can pull its centre too, which comes out at −3.92 eV, so neither is given as a value.", "Part of Ce 5d lies far down, among the s bands, which pull its lower mark down to −11.4 eV, and can pull its centre too, which comes out at −3.13 eV, so neither is given as a value.", "The remaining notes are on the crystal's structure and ground state.", "Its Ce comes out tetravalent, with no moment, which is doubtful in a compound without N, O, F or Cl: in our tests Ce was trivalent in all 30 such compounds that had a gap and a measured structure, though most of their formulas ask for that. So the real crystal, if it exists, may have moments on Ce, and then a narrower gap or none, whatever the method's usual error."]}, "run_times": {"this_property": ["Our DFT code, r²SCAN+rVV10 single point with density of states (12 atoms, 100 k-points, 648-point k-mesh for the density of states): 61 s on 16 vCPUs (Intel Xeon)."]}}